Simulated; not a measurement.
{"formula": "CuGa2O(SeO3)3", "space_group": "Pmna", "property": "magnetic ground state among collinear orders", "method": {"name": "r²SCAN", "program": "dft", "known_error": "On insulators without a U in our tests, it told rightly whether a magnet has a net moment or is an antiferromagnet in 124 of 135, missed measured ordered moments by 0.4 μB on average, and gave an order to 9 of 22 that really have none. Its competing phases and elements may have used any of our builds. Put on one zero, their energies agreed within 0.13 meV per atom in nine of ten, but about one magnetic run in fifty ended in another state."}, "notes": ["The moments are spins alone, and a site's is that within a sphere whose radius is about 0.4 of its atom's shortest bond.", "A label such as O1 counts that element's sites, in the structure's order.", "r²SCAN binds monovalent Cu in oxides too weakly against divalent Cu and the metal, by about 0.1 eV for each Cu atom in our test against measurement. So it makes Cu₂O unstable against CuO and Cu, though the real one is stable."], "caution": "Some of these results are doubtful; see the notes after them.", "structure": {"cell": {"a": 6.625, "b": 9.745, "c": 13.099}, "sites": [["Cu", "4g", 0.25, 0.1643, 0.25], ["Ga", "4g", 0.25, 0.7204, 0.25], ["Ga", "4h", 0, 0.492, 0.6236], ["Se", "4h", 0, 0.0517, 0.8798], ["Se", "4h", 0, 0.1952, 0.4682], ["Se", "4h", 0, 0.4254, 0.1337], ["O", "4h", 0, 0.0504, 0.2283], ["O", "4h", 0, 0.3716, 0.2597], ["O", "4h", 0, 0.3318, 0.7025], ["O", "4h", 0, 0.3758, 0.4841], ["O", "8i", 0.1976, 0.4618, 0.8676], ["O", "8i", 0.2009, 0.1551, 0.8583], ["O", "8i", 0.2068, 0.1769, 0.3935]], "relaxed_in": "r²SCAN", "starting_structure": "a measured one from the Crystallography Open Database"}, "values": {"magnetic_order": "antiferromagnetic", "kind_of_order_is_decided_in_this_method": false, "net_moment_μB_per_formula_unit": 0.0, "site_moments_μB": {"Cu": [0.68, -0.68], "O1": [0.09, -0.09], "O7": [0.06, -0.06]}, "list_of_orders": [{"order": "the ground state's order (spins opposed in none of the Cu–Cu pairs at 3.31 Å, all at 7.29 Å and all at 9.26 Å)", "energy_meV_per_magnetic_atom": -0.2}, {"order": "spins opposed in none of the Cu–Cu pairs at 3.31 Å, all at 7.29 Å and none at 9.26 Å", "energy_meV_per_magnetic_atom": -0.1}, {"order": "spins opposed in none of the Cu–Cu pairs at 3.31 Å, half at 7.29 Å and half at 9.26 Å", "energy_meV_per_magnetic_atom": -0.1}, {"order": "spins opposed in none of the Cu–Cu pairs at 3.31 Å, none at 7.29 Å and all at 9.26 Å", "energy_meV_per_magnetic_atom": 0.0}, {"order": "parallel spins", "energy_meV_per_magnetic_atom": 0}, {"order": "spins opposed in all of the Cu–Cu pairs at 3.31 Å, none at 7.29 Å and all at 9.26 Å", "energy_meV_per_magnetic_atom": 6.3}]}, "ground_state": {"method": "r²SCAN", "program": "dft", "energy_above_hull_meV_per_atom": 11}, "notes_on_the_results": {"notes": ["By their coarse meshes of k-points, the list's energies can be several meV off.", "The crystal's relaxation moved far from the starting structure.", "The magnetic order is undecided, since the lowest states are too close to rank with confidence. One of them has a net moment of 1.0 μB per formula unit, and the values are for another. Spins are parallel out to 6.63 Å, and opposed in all of the Cu–Cu pairs at 7.29 Å and in all at 8.01 Å. The spins form alternating (001) layers, 6.5 Å apart.", "This is the lowest state found from 17 collinear starts. The list's distances and energies, per Cu, are from rougher runs with fewer k-points, on the structure relaxed from parallel spins. With the full k-points, and relaxed only where that promised a gain, this state lies 0.2 meV per Cu below parallel spins. Relaxing this order promised next to no gain, so its structure is the one to which the parallel start relaxed. In the rougher runs, an opposed order at +3.1 meV per Cu has a gap in r²SCAN that is 0.24 eV wider than parallel spins'. The list leaves out further states, from +3.1 up.", "Without a U, the gap in r²SCAN of a compound with moments on an open d shell can be several times too narrow."]}}